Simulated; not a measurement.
{"formula": "Sr3GeO5", "space_group": "P-43m", "property": "effective masses", "method": {"name": "r²SCAN without spin–orbit coupling or phonons, as the bare bands' conductivity masses, averaged over each edge's carriers at 300 K", "program": "The DFT code and BoltzTraP2 26.3.1", "known_error": "In our tests against HSE06 with spin–orbit coupling, r²SCAN's mean masses were 8% off for the electrons of 12 semiconductors and 13% off for the holes of nine, which were mostly too light."}, "notes": ["The distance to the next band is the least at one k-point, among the states within 0.1 eV of the edge.", "The remaining notes are on the crystal's structure and ground state.", "The gap in r²SCAN is typically 20 to 30% too narrow, by our tests."], "caution": "The crystal's structure or ground state is in some doubt; see the notes after the results.", "structure": {"cell": {"a": 5.303}, "sites": [["Sr", "3c", 0, 0.5, 0.5], ["Ge", "1a", 0, 0, 0], ["O", "1b", 0.5, 0.5, 0.5], ["O", "4e", 0.1909, 0.1909, 0.1909]], "relaxed_in": "r²SCAN", "starting_structure": "a calculated one from the Open Quantum Materials Database"}, "values": {"electron_mass_mₑ": 0.41, "electron_density_of_states_mass_mₑ": 0.41, "effective_density_of_conduction_states_at_300_K_per_cm3": 6.5e+18, "conduction_bottom_at": "Γ", "distance_to_the_next_conduction_band_eV": 2.0, "hole_mass_mₑ": 1.9, "hole_density_of_states_mass_mₑ": 16, "effective_density_of_valence_states_at_300_K_per_cm3": 1.7e+21, "valence_top_at": "Γ", "distance_to_the_next_valence_band_eV": 0.0}, "ground_state": {"method": "r²SCAN", "program": "dft", "energy_above_hull_meV_per_atom": 74, "magnetic_order": "none"}, "notes_on_the_results": {"notes": ["Three bands meet at the valence top.", "The remaining notes are on the crystal's structure and ground state.", "Another structure of this formula, one from the Materials Project in space group P4/ncc, lies 68 meV per atom below the crystal."]}, "run_times": {"this_property": ["r²SCAN single point with band energies, 3 runs (9 atoms, 54 k-points): from 5 s (bands at 1 k-point) to 21 s (bands at 124 k-points) on 4 vCPUs (AMD EPYC), summing to 34 s.", "r²SCAN single point with band energies, 4 runs (9 atoms, 54 k-points): from 7 s (bands at 255 k-points) to 15 s (bands at 320 k-points) on 16 vCPUs (AMD EPYC), summing to 41 s.", "BoltzTraP2, band interpolation and Boltzmann transport (9 atoms, 4 bands, 620 irreducible k-points): 18 s on 4 vCPUs (AMD EPYC).", "Together these used 14 vCPU-minutes."]}}